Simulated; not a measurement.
{"formula": "NiAuSn2", "space_group": "P-3m1", "property": "Bader charges", "method": {"name": "r²SCAN, with Bader's analysis of the density", "program": "our DFT code", "known_error": "In our tests on over 100 crystals, our DFT code's and VASP's mean charges of an element differed by 0.01 e in the median, and by about 0.3 e at most, in perchlorates, where our DFT code's match a calculation with all the electrons."}, "notes": ["A Bader charge is not an oxidation state: in a salt it's usually smaller, and in an alloy it also counts how the atoms share the space.", "Our own script averages the atoms' charges, and gives any maximum of the density on a bond between two like atoms of a non-metal or metalloid to those atoms.", "Electrons between the atoms, as in an electride, count as an atom's unless the density has a maximum there.", "The values leave out spin–orbit coupling."], "values": {"mean_charges_e": {"Ni": -0.32, "Au": -0.8, "Sn": 0.56}, "mean_basin_volumes_Å3": {"Ni": 13.7, "Au": 23.6, "Sn": 20.4}}, "structure": {"cell": {"a": 4.126, "c": 5.298}, "sites": [["Ni", "1a", 0, 0, 0], ["Au", "1b", 0, 0, 0.5], ["Sn", "2d", "1/3", "2/3", 0.21]], "relaxed_in": "r²SCAN", "starting_structure": "a calculated one from the Materials Project"}, "ground_state": {"method": "r²SCAN", "program": "our DFT code", "energy_above_hull_meV_per_atom": 0, "magnetic_order": "none"}, "run_times": {"this_property": ["Our DFT code, r²SCAN single point with Bader charges (4 atoms, 3,328 k-points): 28 s on 4 vCPUs (AMD EPYC)."]}}